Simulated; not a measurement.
{"series": "Al(N(CH3)2)2* + RuCl4* → Al(N(CH3)2)2Cl* + RuCl3*, on the clean faces of conductors", "what_changes": "the face", "about": "These values are gathered from the members' own records, and the series may have further members that aren't given here. A pair of members is compared in the methods that have both. The methods disagree on it if two put it in opposite orders, each by more than any stated margin, and it's otherwise too close to tell if one is within that margin. Signs are counted likewise. A percentage is null where the mean size is within the margin. Agreement between methods doesn't show that they're right.", "quantities": [{"quantity": "the reaction's energy, in eV", "methods_and_checks": ["Plane-wave PAW DFT. rev-vdW-DF2 made the structures and vibrations, from starts that learned potentials proposed, and r²SCAN+rVV10, optB88-vdW and RPBE are single points on those structures. optB88-vdW is close kin to rev-vdW-DF2, so their agreement shows little, and RPBE has no dispersion, so it binds large fragments too weakly. A star marks what is adsorbed. Each fragment is alone in its cell on a clean face, where a film that grows is crowded and rough. Energies are electronic, with no zero-point energy unless they say so. Against 9 binding energies of H, O and small molecules on Ru, Rh and Ir, derived from measurements, the mean absolute error was 0.33 eV (29% of the mean size) in rev-vdW-DF2, 0.49 (43%) in r²SCAN+rVV10, 0.33 (29%) in optB88-vdW and 0.29 (25%) in RPBE. In rev-vdW-DF2, all of them were too strong. RPBE's error is mostly that of NH₃ and two alkanes, which it binds too weakly or not at all. In rev-vdW-DF2, 7 differences between them of over 0.2 eV (0.61 on average) were 25% off, and 100% had the right sign. So rev-vdW-DF2 missed our pass mark (0.2 eV and 25%, with differences under 50% off and 85% right in sign). Trends between faces are barely tested. No measured case had a halogen, a precursor or a large ligand, or was on Mo or a compound. In all 26 whole reactions that were checked against tabulated enthalpies (of metal halides, carbonyls and RuO₄), all four methods put the way from the gaseous precursor to the film too far uphill, by a mean 1.6 to 1.9 eV a molecule (47% to 57% of the mean size). Their spread doesn't show this error, and how it's shared among the steps is unknown."], "members": [{"member": "RuAl(100)", "note": "RuCl3* is 0.34 eV higher in rev-vdW-DF2 in the lowest pose found with no bond past the usual limit.", "rev-vdW-DF2": -0.77, "r²SCAN+rVV10": -0.75, "optB88-vdW": -0.86, "RPBE": -0.79}, {"member": "RuAl(110)", "rev-vdW-DF2": -0.1, "r²SCAN+rVV10": -0.16, "optB88-vdW": -0.13, "RPBE": -0.12}], "agreement": {"margin": 0.05, "all methods but RPBE": {"on_each_member's_sign": {"agree": 2, "disagree": 0}, "on_each_pair's_order": {"agree": 1, "disagree": 0}}, "all methods": {"on_each_member's_sign": {"agree": 2, "disagree": 0}, "on_each_pair's_order": {"agree": 1, "disagree": 0}}, "r²SCAN+rVV10 against rev-vdW-DF2": {"on_each_member's_sign": {"agree": 2, "disagree": 0}, "on_each_pair's_order": {"agree": 1, "disagree": 0}, "mean_difference": -0.02, "mean_absolute_difference_as_percent_of_the_mean_size": 9.2, "mean_absolute_difference_in_changes_between_members_as_percent_of_their_mean_size": 11.9}, "optB88-vdW against rev-vdW-DF2": {"on_each_member's_sign": {"agree": 2, "disagree": 0}, "on_each_pair's_order": {"agree": 1, "disagree": 0}, "mean_difference": -0.06, "mean_absolute_difference_as_percent_of_the_mean_size": 13.8, "mean_absolute_difference_in_changes_between_members_as_percent_of_their_mean_size": 9.0}, "RPBE against rev-vdW-DF2": {"on_each_member's_sign": {"agree": 2, "disagree": 0}, "on_each_pair's_order": {"agree": 1, "disagree": 0}, "mean_difference": -0.02, "mean_absolute_difference_as_percent_of_the_mean_size": 4.6, "mean_absolute_difference_in_changes_between_members_as_percent_of_their_mean_size": 0.0}}}, {"quantity": "the barrier, as the rise from the reactants to the highest of them, the top and the products, in eV", "methods_and_checks": ["Plane-wave PAW DFT. rev-vdW-DF2 made the structures and vibrations, from starts that learned potentials proposed, and r²SCAN+rVV10, optB88-vdW and RPBE are single points on those structures. optB88-vdW is close kin to rev-vdW-DF2, so their agreement shows little, and RPBE has no dispersion, so it binds large fragments too weakly. A star marks what is adsorbed. Each fragment is alone in its cell on a clean face, where a film that grows is crowded and rough. Energies are electronic, with no zero-point energy unless they say so. Against 15 barriers of small molecules on Ru, Rh, Ir and NiAl, derived from measurements (three are those of functionals that match molecular beams, one of them RPBE), the mean absolute error was 0.41 eV (46% of the mean size) in rev-vdW-DF2, 0.50 (55%) in r²SCAN+rVV10, 0.35 (39%) in optB88-vdW and 0.16 (18%) in RPBE. On average rev-vdW-DF2 put the 7 from the gas 0.56 eV (77%) too low, the 5 splittings on the surface 0.29 eV (31%) too low and the 3 recombinations 0.28 eV (22%) too high. In rev-vdW-DF2, 29 differences between them of over 0.2 eV (0.87 on average) were 58% off, and 86% had the right sign. So rev-vdW-DF2 missed our pass mark (0.2 eV and 25%, with differences under 50% off and 85% right in sign). RPBE met it. Trends between faces are barely tested. No measured case had a halogen, a precursor or a large ligand, or was on Mo or a silicide. In all 26 whole reactions that were checked against tabulated enthalpies (of metal halides, carbonyls and RuO₄), all four methods put the way from the gaseous precursor to the film too far uphill, by a mean 1.6 to 1.9 eV a molecule (47% to 57% of the mean size). Their spread doesn't show this error, and how it's shared among the steps is unknown."], "members": [{"member": "RuAl(100)", "note": "RuCl3* is 0.34 eV higher in rev-vdW-DF2 in the lowest pose found with no bond past the usual limit. ", "rev-vdW-DF2": 0.09, "r²SCAN+rVV10": 0.14, "optB88-vdW": 0.02, "RPBE": 0.4}, {"member": "RuAl(110)", "rev-vdW-DF2": 0.4, "r²SCAN+rVV10": 0.36, "optB88-vdW": 0.39, "RPBE": 0.51}], "agreement": {"margin": 0.05, "all methods but RPBE": {"on_each_member's_sign": {"agree": 1, "disagree": 0, "too_close_to_tell": 1}, "on_each_pair's_order": {"agree": 1, "disagree": 0}}, "all methods": {"on_each_member's_sign": {"agree": 1, "disagree": 0, "too_close_to_tell": 1}, "on_each_pair's_order": {"agree": 1, "disagree": 0}}, "r²SCAN+rVV10 against rev-vdW-DF2": {"on_each_member's_sign": {"agree": 2, "disagree": 0}, "on_each_pair's_order": {"agree": 1, "disagree": 0}, "mean_difference": 0.005, "mean_absolute_difference_as_percent_of_the_mean_size": 18.4, "mean_absolute_difference_in_changes_between_members_as_percent_of_their_mean_size": 29.0}, "optB88-vdW against rev-vdW-DF2": {"on_each_member's_sign": {"agree": 1, "disagree": 0, "too_close_to_tell": 1}, "on_each_pair's_order": {"agree": 1, "disagree": 0}, "mean_difference": -0.04, "mean_absolute_difference_as_percent_of_the_mean_size": 16.3, "mean_absolute_difference_in_changes_between_members_as_percent_of_their_mean_size": 19.4}, "RPBE against rev-vdW-DF2": {"on_each_member's_sign": {"agree": 2, "disagree": 0}, "on_each_pair's_order": {"agree": 1, "disagree": 0}, "mean_difference": 0.21, "mean_absolute_difference_as_percent_of_the_mean_size": 85.7, "mean_absolute_difference_in_changes_between_members_as_percent_of_their_mean_size": 64.5}}}]}